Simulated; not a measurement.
{"film": "amorphous In–Ga oxide (In:Ga = 1:1)", "defect": "two H in an oxygen vacancy", "method": "Plane-wave PAW DFT in VASP 6.6.1, with the potentials In_d, Ga_d_GW, Zn, O and H, at 450 eV, in a periodic amorphous cell of about 72 metal atoms, made self-consistent at the one k-point (¼, ¼, ¼). Each run begins with a rough one in PBEsol, which in a charged cell gives a BRMIX warning, as it starts from neutral atoms. Every run is a single point at a structure that r²SCAN relaxed in our DFT code, in a cell that a learned potential had quenched. A defect's structure is a minimum from a search about one site. It needn't be the lowest there, nor its charge the stable one. The cell has one defect for about 100 O, and a uniform background cancels any charge. Its O are matched to the perfect film's by the least movement, which also names any vacant site, and a distance from the defect is from the nearest of that site and its H. r²SCAN and LAK are meta-GGAs, and HSE06 is a screened hybrid. A quadrupole coupling, as NMR sees it, is C_Q = eQV_zz/h, where V_zz is the largest principal value in size of the electric field gradient at the nucleus, with the atoms at rest and no spin. η is that tensor's asymmetry, from 0 to 1, and near 1 the sign of C_Q means little. Q is 2.85783 for ²H, −25.58 for ¹⁷O, 772 for ¹¹⁵In, 107 for ⁷¹Ga and 122 for ⁶⁷Zn, in mb (Pyykkö, Mol. Phys. 116, 1328, 2018), the last good to 8%. The cores are frozen, so their polarisation is left out. The atoms described are any H, any hydroxyl's O, the nearest metal to any H on metal and, where electrons are trapped, the nearby metal or pair of metals whose spheres gain most s electrons in r²SCAN. Beside an H, those must also match the metals that hold the electrons in our DFT code. If that leaves no O or no metal, the most changed one is added, which is that within 4 Å whose 1s level the defect moves most, up or down. In, Ga and Zn count as bonded to O within 2.65, 2.35 and 2.5 Å, and to H within 2.45, 2.2 and 2.25, and H to O within 1.3.", "film's_making": "The film is modelled by 8 cubic, periodic and stoichiometric cells of 180 atoms, with no surface and no hydrogen of their own. A learned potential cooled each from a melt, at 10 K/ps from 1,900 to 700 K, at no pressure. r²SCAN relaxed the cells to zero pressure, though a cube keeps a shear stress of about 1 GPa, and aged them: it put a vacancy (neutral, and +2) or a proton at each O, or a hydride beside each metal atom, relaxed, undid that and relaxed again, and kept any form that was over 0.04 eV lower with no O–O or metal–metal bond. A wider search can still find lower ones. A sputtered or ALD film isn't made so, and its structure may differ.", "known_errors": "Against PySCF's r²SCAN with all electrons in 11 small molecules, the gradients at In, Ga and Zn were on average 10 to 12% too small with the usual potentials, and 2 to 4% with semicore ones, which free the next s and p shells. With either they were about 4% too small at O, and 3% too large at H. In four cells of amorphous InGaZnO₄, semicore potentials raised In's by 10%, Ga's by 9% and Zn's by 4%. No value here is corrected for that. In five defects' cells with the usual potentials, a cutoff of 600 eV or four k-points moved an element's in r²SCAN by under 1% on average. No larger cell was tried, and no second code has repeated a film.", "lab_check": "Against seven measured couplings of Zn, Ga and O in crystalline oxides and hydroxides, r²SCAN's median miss was 20%, which misses our bar of 15%, LAK's 20% and HSE06's 18%. r²SCAN's were 20 to 26% too small at three Ga, 43% at the one Zn, and up to 17% too large at three O. With semicore potentials, which we tried afterwards, its median miss was 18%. We found none at In or H, or in a film.", "series": "Quadrupole couplings: pairs of H in oxygen vacancies in amorphous In–Ga oxide (In:Ga = 1:1)", "cell": {"name": "cell 3, site 111", "atoms_with_no_defect": "In36 Ga36 O108", "side_Å": 13.2, "film's_density_g/cm³": 6.02}, "charge": "0", "hydrogen_is": "two H on metals", "metals_about_the_vacant_site_in_the_perfect_film": "InGa2", "atoms_within_4_Å_of_the_defect_or_described_below,_by_their_numbers_in_this_cell,_xyz_in_Å": "the vacant site: -0.52 1.21 0.62; H 179: 0.00 0.00 0.00; H 180: -0.49 2.08 0.57; Ga 66: -0.92 -0.75 0.99; Ga 54: -0.13 1.99 -1.03; In 13: -1.61 2.17 2.24; O 131: 1.64 1.31 -1.06; O 152: -1.81 4.13 1.19; O 165: -1.77 0.12 2.55; O 167: 0.41 3.75 -1.20; In 31: 1.94 -0.63 -1.65; O 79: -2.15 -1.54 -0.10; In 10: 0.29 4.61 0.69; O 113: -3.15 1.90 0.76; O 83: 0.16 -1.63 2.16; O 169: 0.60 -2.25 -1.75; O 173: -1.30 1.33 -2.27; O 164: 2.13 3.37 1.30; O 94: -0.07 2.66 3.53; O 166: 2.57 -1.91 0.09; Ga 52: -3.38 3.65 0.15; Ga 44: 2.87 2.39 -0.09; In 18: -1.46 -2.85 -1.70; Ga 42: 1.57 -3.36 -0.65; O 106: 0.96 0.01 -3.71; Ga 39: -4.43 0.63 0.44; In 14: 1.82 3.41 3.52", "nuclei": [{"nucleus": "²H of atom 179", "is": "an H on metal", "neighbours_(and_how_many_O_each_metal_has)": "Ga at 1.54 Å (3 O); nearest O at 2.35 and 2.64 Å; H at 2.21 Å", "C_Q_MHz": {"r²SCAN": 0.086, "LAK": 0.09, "HSE06": 0.087}, "η": {"r²SCAN": 0.14, "LAK": 0.14, "HSE06": 0.14}}, {"nucleus": "²H of atom 180", "is": "an H on metal", "neighbours_(and_how_many_O_each_metal_has)": "Ga at 1.64 Å (3 O), In at 2.02 Å (5 O); nearest O at 2.52 and 2.60 Å; H at 2.21 Å", "C_Q_MHz": {"r²SCAN": 0.081, "LAK": 0.085, "HSE06": 0.084}, "η": {"r²SCAN": 0.08, "LAK": 0.09, "HSE06": 0.07}}, {"nucleus": "¹⁷O of atom 165", "is": "the most changed O within 4 Å", "neighbours_(and_how_many_O_each_metal_has)": "Ga at 1.97 Å (3 O), Ga at 1.98 Å (6 O), In at 2.08 Å (5 O), Ga at 2.28 Å (5 O)", "from_the_defect_Å": 2.54, "in_the_perfect_film": "Ga at 1.89 Å (6 O), Ga at 1.97 Å (4 O), In at 2.09 Å (6 O), Ga at 2.18 Å (5 O)", "moved_from_there_Å": 0.22, "in_the_perfect_film_in_r²SCAN": {"C_Q_MHz": -2.74, "η": 0.97}, "C_Q_MHz": {"r²SCAN": 3.99, "LAK": 3.76, "HSE06": 4.14}, "η": {"r²SCAN": 0.77, "LAK": 0.84, "HSE06": 0.72}}, {"nucleus": "⁷¹Ga of atom 66", "is": "the nearest metal to an H on metal", "neighbours": "O at 1.82, 1.82 and 1.97 Å; H at 1.54 Å; nearest metal Ga at 2.91 Å", "from_the_defect_Å": 1.54, "in_the_perfect_film": "O at 1.81, 1.82, 1.84 and 1.97 Å; nearest metal Ga at 2.84 Å", "moved_from_there_Å": 0.28, "in_the_perfect_film_in_r²SCAN": {"C_Q_MHz": 29.9, "η": 0.19}, "C_Q_MHz": {"r²SCAN": 31.2, "LAK": 31.1, "HSE06": 31.9}, "η": {"r²SCAN": 0.2, "LAK": 0.19, "HSE06": 0.19}}, {"nucleus": "⁷¹Ga of atom 54", "is": "the nearest metal to an H on metal", "neighbours": "O at 1.83, 1.85 and 1.89 Å; H at 1.64 Å; nearest metal In at 3.16 Å", "from_the_defect_Å": 1.64, "in_the_perfect_film": "O at 1.83, 1.84, 1.84 and 1.89 Å; nearest metal Ga at 3.15 Å", "moved_from_there_Å": 0.16, "in_the_perfect_film_in_r²SCAN": {"C_Q_MHz": 18.7, "η": 0.4}, "C_Q_MHz": {"r²SCAN": -16.1, "LAK": -16.2, "HSE06": -16.9}, "η": {"r²SCAN": 0.23, "LAK": 0.2, "HSE06": 0.23}}], "other_atoms_within_4_Å": {"columns": "the atom (and its neighbours), its distance from the defect in Å, C_Q in MHz in the perfect film in r²SCAN, the same here in r²SCAN, LAK and HSE06, and η here in r²SCAN", "rows": ["In 13 (5 O and 1 H, was 6 O) 2.02 161 210 209 223 0.53", "O 131 (InGa2) 2.35 6.33 6.15 5.79 6.39 0.26", "O 152 (In3Ga) 2.52 2.98 3.09 3.03 3.11 0.57", "O 167 (In2Ga) 2.60 5.58 5.12 4.77 5.35 0.50", "In 31 (5 O) 2.62 -311 -274 -272 -291 0.52", "O 79 (InGa2) 2.64 5.16 4.22 3.92 4.42 0.20", "In 10 (5 O) 2.65 318 296 291 310 0.91", "O 113 (InGa2) 2.68 4.61 4.31 3.96 4.58 0.46", "O 83 (InGa2) 2.71 5.14 4.89 4.47 5.17 0.41", "O 169 (In2Ga) 2.91 3.75 3.76 3.43 4.01 0.07", "O 173 (In2Ga) 2.93 4.84 5.26 4.90 5.46 0.89", "O 164 (In3Ga) 3.01 -1.98 -1.83 -1.63 -1.98 0.90", "O 94 (In3) 3.05 4.32 4.50 4.10 4.79 0.63", "O 166 (InGa2) 3.20 4.48 4.85 4.59 4.99 0.84", "Ga 52 (4 O) 3.32 23.4 24.3 24.3 25.2 0.62", "Ga 44 (4 O) 3.43 -14.5 -14.6 -14.5 -15.2 0.77", "In 18 (5 O) 3.63 -202 -184 -182 -193 0.34", "Ga 42 (4 O) 3.77 -21.7 -21.5 -21.7 -22.4 0.85", "O 106 (In3Ga) 3.83 -2.43 -2.34 -2.27 2.44 1.00", "Ga 39 (4 O) 3.95 7.6 8.4 8.5 8.8 0.39", "In 14 (6 O) 3.98 -235 -220 -219 -232 0.46"]}, "run_times": ["r²SCAN ground state, with core levels and field gradients, in VASP, 2 runs (180 to 181 atoms): 501 to 869 s each on 16 vCPUs (Intel Xeon).", "LAK ground state, with core levels and field gradients, in VASP (181 atoms): 842 s on 16 vCPUs (Intel Xeon).", "HSE06 ground state, with core levels and field gradients, in VASP (181 atoms): 2,925 s on 16 vCPUs (Intel Xeon)."]}